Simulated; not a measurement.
{"material": "amorphous SiO₂/largely crystalline HfO₂ with an oxide layer of 50% Ba and 50% Sc", "family": "dipole layers between amorphous silica and largely crystalline hafnia", "design": {"dopant": "Sc", "codopant": "Ba", "share": 50}, "added_cations_1e14_per_cm2": {"Ba": 3.63, "Sc": 3.63}, "method": "Learned potentials made this structure. NEP89 quenched the two films, and PET-MAD relaxed them, and then, with every mass set to 25 u, melted the middle of the stack at 5000 K, held it at 3200 K for 4.5 ps, cooled it to 1400 K in 9 ps and then to 100 K, and relaxed it. r²SCAN at 500 eV (PAW, Γ point, dipole correction) then relaxed it for up to 12 steps, towards 0.12 eV/Å. Atoms tagged 0 stayed where the potentials put them, and those tagged 2 moved as one body. The undoped stacks' and crystalline oxides' values were calculated beforehand in the DFT code, with the same PAW files. A threshold shift is the vacuum step of a blank, which is the same stack with a layer of HfO₂, less this stack's.", "check_against_measurements": "This method missed its check: for six elements, differences between mean shifts were 0.32 V off, where 0.25 was allowed and predicting no change gives 0.44. That supports a large change's direction, and not its size. The other quantities are unchecked. No measured shift was compared for Ba. Measured with Sc alone, in other stacks: −0.05 V for a whole film of its oxide, with fixed charge taken out (Adachi et al., ECS Transactions 11(4), 157, 2007).", "limits": "There is no silicon channel, gate metal or fixed charge, and the layer was put at the interface by hand. The potentials have no explicit long-range electrostatics. PET-MAD's energies favour large dipoles more than r²SCAN's do, so it probably exaggerates differences between layers. The slab's free faces can set its gap. The melt's height is fixed by an assumed volume for each oxide, which the added thickness mostly repeats.", "note": "This is one small glass. Its step scatters from glass to glass by 0.6 to 1.2 V, depending on the layer, so only the mean of many is a prediction. A state's shares are as the DFT code divides it among the atoms, and another division would give other shares.", "zero_of_the_shifts": "The blank only adds HfO₂ to HfO₂, which should shift nothing, yet its vacuum step lies 0.26 ± 0.05 V from that of the stack with no layer, for an unknown cause. So the zero of these shifts is unsure by about that much, and those from the blank were mostly more negative than the measured ones.", "threshold_shift_of_all_cells_V": {"mean": -0.88, "standard_error": 0.081, "cells": 128, "mean_from_the_stack_with_no_layer": -0.615}, "r2SCAN": {"vacuum_step_hafnia_less_silica_eV": -1.003, "slab_gap_eV": 4.316, "highest_filled_state_shares": {"O": 0.93, "Si": 0.0, "Hf": 0.05, "Ba": 0.01, "Sc": 0.0}, "lowest_empty_state_shares": {"O": 0.4, "Si": 0.0, "Hf": 0.59, "Ba": 0.0, "Sc": 0.01}, "threshold_shift_V": -0.589, "largest_force_left_eV_per_angstrom": 0.519, "dopants": {"Ba": {"effective_coordination_number": 6.49, "oxygen_bond_angstrom": 2.757, "share_of_its_oxygens_on_Si": 0.64, "share_of_its_oxygens_on_Hf": 0.36}, "Sc": {"effective_coordination_number": 5.25, "oxygen_bond_angstrom": 2.079, "share_of_its_oxygens_on_Si": 0.29, "share_of_its_oxygens_on_Hf": 0.71}}, "Si_O_Si_bridges": 43, "oxygens_on_one_Si": 11, "O_O_bonds": 0}, "structure_from_the_learned_potentials": {"cell_angstrom": [10.5, 10.5, 29.0], "elements": "O O O Si O O Si O O Si Si Si O O Si Si O Si O Si O Si Si Si O O Si O Si O O O Si Si O O Si O O Si O O Si O O O O O O O O O O Si O Si Si O O Si O O O O O O O O Si O O O O O O O Hf Hf Hf Hf Hf Hf O Hf O Hf O O O O Hf O Hf O O O Hf O O Hf O O O O O O Hf Hf O O O O Hf Hf O O O O O O O O O O Hf O O O O O Hf Hf Hf Hf O Hf O Hf O O O O O Hf O O O Ba O Sc Sc O O O O O Ba Sc Sc Ba Ba O", "tags": "100100001000001110111101111100100010100001000010111100110001100001110101211222212111111212221122221122111111212121212111212221212211222212121221111111111111111111", "positions_angstrom": [[1.205, 4.533, 18.309], [1.394, 6.51, 7.397], [8.62, 4.161, 5.14], [10.225, 7.854, 10.988], [8.257, 10.079, 8.68], [5.277, 7.773, 5.612], [3.845, 8.242, 6.18], [9.301, 0.424, 6.578], [7.95, 0.931, 10.939], [4.896, 7.31, 8.89], [1.675, 0.043, 8.766], [8.517, 4.153, 8.268], [9.757, 8.275, 7.311], [2.667, 0.768, 7.729], [8.394, 10.025, 10.283], [6.467, 1.581, 11.121], [5.086, 0.595, 11.131], [6.628, 7.547, 6.466], [4.182, 6.104, 9.846], [3.538, 1.143, 10.802], [3.835, 2.255, 9.684], [6.122, 8.146, 11.262], [4.367, 3.67, 6.183], [2.143, 8.111, 13.029], [1.575, 2.266, 16.806], [9.138, 6.764, 11.498], [7.949, 5.698, 11.078], [0.674, 7.948, 12.278], [2.022, 5.938, 6.015], [6.277, 7.185, 8.033], [7.443, 9.006, 11.011], [3.202, 4.806, 6.048], [3.911, 0.792, 6.718], [8.727, 9.536, 7.229], [6.367, 2.49, 9.744], [3.847, 7.892, 7.784], [1.365, 3.869, 16.714], [3.892, 2.138, 5.76], [4.679, 3.568, 7.772], [0.535, 7.675, 8.118], [0.061, 2.708, 6.309], [6.361, 2.238, 12.569], [7.195, 4.681, 5.81], [7.486, 8.92, 6.398], [1.434, 8.998, 8.362], [0.747, 5.16, 5.298], [5.583, 8.459, 12.719], [3.81, 9.864, 5.937], [0.212, 7.16, 9.612], [9.862, 9.428, 10.679], [5.104, 8.461, 10.018], [1.358, 3.346, 13.63], [7.202, 4.192, 7.348], [10.064, 4.243, 5.96], [6.667, 6.641, 10.834], [3.812, 5.8, 11.456], [5.148, 2.332, 8.701], [7.341, 6.294, 5.749], [0.371, 0.977, 8.564], [2.762, 3.341, 12.873], [2.402, 0.124, 10.226], [2.702, 7.331, 5.425], [9.688, 4.899, 7.411], [8.979, 2.593, 8.385], [5.714, 4.137, 5.332], [3.038, 7.057, 12.153], [2.885, 4.453, 11.661], [8.315, 4.878, 9.703], [9.943, 1.676, 7.433], [5.046, 5.503, 12.462], [5.21, 1.019, 7.714], [2.662, 9.614, 13.076], [9.983, 0.792, 23.86], [10.108, 7.041, 19.44], [5.993, 4.544, 15.249], [1.234, 3.186, 21.844], [2.986, 4.603, 22.325], [1.233, 1.94, 23.432], [8.239, 7.185, 23.435], [9.783, 5.806, 17.871], [6.485, 4.604, 22.325], [8.277, 2.965, 19.588], [4.582, 9.916, 18.261], [6.442, 5.678, 18.61], [7.895, 6.9, 17.781], [8.335, 8.464, 16.332], [6.495, 4.292, 20.183], [8.245, 8.434, 21.853], [10.28, 1.808, 19.486], [1.235, 5.713, 22.045], [9.986, 9.849, 22.338], [1.237, 8.435, 21.852], [9.896, 0.137, 18.36], [9.94, 4.207, 20.222], [9.989, 8.481, 23.814], [2.985, 8.483, 23.808], [8.235, 1.938, 23.43], [2.983, 3.235, 23.8], [10.073, 7.178, 16.45], [4.674, 3.014, 19.74], [9.984, 3.234, 23.805], [4.734, 0.465, 22.041], [4.555, 1.704, 16.679], [6.461, 7.028, 20.03], [6.427, 9.607, 20.092], [3.008, 4.402, 20.179], [4.691, 8.392, 19.723], [3.094, 5.783, 18.474], [4.736, 5.717, 22.037], [2.567, 10.111, 15.912], [6.482, 3.234, 23.796], [1.33, 9.873, 18.237], [2.983, 9.851, 22.334], [3.078, 0.635, 17.52], [2.99, 6.04, 23.853], [8.191, 4.441, 18.231], [8.237, 0.461, 22.046], [8.281, 9.402, 18.353], [6.705, 9.744, 16.366], [4.786, 6.911, 18.072], [2.984, 0.795, 23.856], [7.833, 7.467, 14.791], [1.232, 0.463, 22.047], [4.732, 3.191, 21.842], [6.484, 9.852, 22.333], [2.994, 9.536, 20.281], [6.486, 6.041, 23.852], [3.034, 7.048, 20.027], [8.24, 3.185, 21.844], [8.237, 5.714, 22.041], [6.573, 0.133, 18.228], [1.22, 3.122, 19.814], [4.733, 1.94, 23.426], [4.738, 7.187, 23.432], [9.985, 6.039, 23.857], [9.986, 4.6, 22.33], [1.845, 7.276, 17.844], [1.236, 7.186, 23.436], [4.785, 4.333, 18.166], [6.487, 8.483, 23.805], [10.067, 9.574, 20.162], [4.736, 8.439, 21.849], [6.482, 0.794, 23.854], [1.371, 8.356, 19.697], [8.261, 1.444, 18.127], [2.951, 1.968, 19.263], [10.459, 4.479, 16.226], [0.972, 0.852, 14.192], [1.796, 7.603, 14.557], [8.276, 8.066, 19.847], [4.457, 3.576, 15.973], [2.923, 1.823, 12.151], [4.021, 3.292, 13.948], [6.22, 1.841, 19.433], [9.97, 9.836, 16.318], [7.818, 4.768, 12.384], [5.321, 7.082, 14.767], [6.101, 4.087, 13.292], [1.255, 8.512, 16.329], [9.947, 5.836, 14.019], [4.873, 0.191, 13.983], [2.762, 4.682, 16.401]]}, "structure_after_r2SCAN": {"cell_angstrom": [10.5, 10.5, 29.0], "elements": "O O O Si O O Si O O Si Si Si O O Si Si O Si O Si O Si Si Si O O Si O Si O O O Si Si O O Si O O Si O O Si O O O O O O O O O O Si O Si Si O O Si O O O O O O O O Si O O O O O O O Hf Hf Hf Hf Hf Hf O Hf O Hf O O O O Hf O Hf O O O Hf O O Hf O O O O O O Hf Hf O O O O Hf Hf O O O O O O O O O O Hf O O O O O Hf Hf Hf Hf O Hf O Hf O O O O O Hf O O O Ba O Sc Sc O O O O O Ba Sc Sc Ba Ba O", "tags": "100100001000001110111101111100100010100001000010111100110001100001110101211222212111111212221122221122111111212121212111212221212211222212121221111111111111111111", "positions_angstrom": [[1.466, 4.247, 17.638], [1.394, 6.51, 7.397], [8.62, 4.161, 5.14], [10.268, 7.858, 10.95], [8.257, 10.079, 8.68], [5.277, 7.773, 5.612], [3.845, 8.242, 6.18], [9.301, 0.424, 6.578], [8.027, 0.95, 10.894], [4.896, 7.31, 8.89], [1.675, 0.043, 8.766], [8.517, 4.153, 8.268], [9.757, 8.275, 7.311], [2.667, 0.768, 7.729], [8.395, 10.012, 10.275], [6.543, 1.598, 11.088], [5.138, 0.63, 11.14], [6.628, 7.547, 6.466], [4.317, 5.97, 9.722], [3.568, 1.108, 10.799], [3.851, 2.249, 9.702], [6.121, 8.126, 11.254], [4.367, 3.67, 6.183], [2.36, 8.06, 12.704], [1.979, 2.037, 16.274], [9.14, 6.82, 11.433], [7.982, 5.73, 11.026], [0.768, 7.913, 12.203], [2.022, 5.938, 6.015], [6.277, 7.185, 8.033], [7.405, 9.058, 11.047], [3.202, 4.806, 6.048], [3.911, 0.792, 6.718], [8.727, 9.536, 7.229], [6.388, 2.505, 9.721], [3.847, 7.892, 7.784], [1.701, 3.592, 15.833], [3.892, 2.138, 5.76], [4.679, 3.568, 7.772], [0.535, 7.675, 8.118], [0.061, 2.708, 6.309], [6.562, 2.239, 12.536], [7.195, 4.681, 5.81], [7.486, 8.92, 6.398], [1.434, 8.998, 8.362], [0.747, 5.16, 5.298], [5.527, 8.368, 12.69], [3.81, 9.864, 5.937], [0.24, 7.129, 9.595], [9.865, 9.416, 10.66], [5.09, 8.444, 10.023], [1.739, 3.333, 13.912], [7.202, 4.192, 7.348], [10.064, 4.243, 5.96], [6.69, 6.647, 10.815], [3.911, 5.701, 11.321], [5.148, 2.332, 8.701], [7.341, 6.294, 5.749], [0.371, 0.977, 8.564], [2.994, 3.275, 12.872], [2.419, 0.119, 10.208], [2.702, 7.331, 5.425], [9.688, 4.899, 7.411], [8.979, 2.593, 8.385], [5.714, 4.137, 5.332], [3.109, 7.048, 11.69], [2.91, 4.416, 11.702], [8.343, 4.924, 9.661], [9.943, 1.676, 7.433], [5.098, 5.404, 12.38], [5.21, 1.019, 7.714], [2.775, 9.587, 12.734], [10.238, 0.377, 23.183], [10.381, 6.669, 18.807], [6.205, 4.365, 15.258], [1.488, 2.77, 21.167], [3.241, 4.187, 21.648], [1.488, 1.525, 22.755], [8.494, 6.769, 22.758], [10.042, 5.377, 17.272], [6.74, 4.188, 21.647], [8.522, 2.562, 18.95], [4.903, 9.287, 17.552], [6.705, 5.215, 17.885], [8.16, 6.517, 17.161], [8.569, 8.088, 15.729], [6.768, 3.88, 19.5], [8.5, 8.019, 21.175], [10.492, 1.448, 18.825], [1.49, 5.298, 21.368], [10.241, 9.434, 21.661], [1.492, 8.019, 21.174], [10.078, -0.225, 17.749], [10.196, 3.857, 19.534], [10.244, 8.066, 23.137], [3.24, 8.068, 23.131], [8.49, 1.522, 22.753], [3.238, 2.82, 23.123], [10.349, 6.87, 15.874], [4.96, 2.5, 19.111], [10.239, 2.818, 23.128], [4.989, 0.049, 21.364], [5.0, 1.306, 16.711], [6.718, 6.581, 19.336], [6.662, 9.184, 19.454], [3.229, 3.974, 19.538], [4.991, 7.88, 19.082], [3.294, 5.368, 17.918], [4.991, 5.302, 21.36], [2.89, 9.879, 15.514], [6.737, 2.819, 23.119], [1.511, 9.505, 17.647], [3.238, 9.436, 21.657], [3.356, 0.05, 17.313], [3.244, 5.625, 23.176], [8.458, 4.028, 17.568], [8.492, 0.046, 21.368], [8.482, 9.035, 17.714], [6.946, 9.435, 15.724], [5.019, 6.458, 17.45], [3.239, 0.379, 23.179], [7.98, 7.064, 14.27], [1.487, 0.047, 21.37], [4.987, 2.775, 21.164], [6.739, 9.436, 21.656], [3.271, 9.209, 19.518], [6.741, 5.625, 23.175], [3.274, 6.659, 19.464], [8.495, 2.77, 21.166], [8.492, 5.298, 21.364], [6.777, -0.203, 17.618], [1.459, 2.78, 19.088], [4.988, 1.525, 22.749], [4.993, 6.772, 22.754], [10.24, 5.624, 23.18], [10.241, 4.185, 21.652], [2.161, 6.981, 17.266], [1.491, 6.77, 22.759], [4.973, 3.932, 17.684], [6.742, 8.067, 23.128], [10.286, 9.187, 19.518], [4.991, 8.024, 21.172], [6.737, 0.379, 23.177], [1.6, 7.95, 19.077], [8.464, 1.081, 17.446], [3.17, 1.515, 18.818], [10.672, 4.156, 15.652], [1.088, 0.627, 13.979], [2.295, 7.372, 14.183], [8.504, 7.651, 19.175], [4.715, 3.193, 15.775], [2.874, 1.811, 12.11], [4.35, 3.095, 13.745], [6.592, 1.395, 19.024], [10.215, 9.53, 15.708], [7.966, 4.706, 12.255], [5.264, 6.951, 14.741], [6.312, 4.085, 13.245], [1.489, 8.218, 15.836], [10.236, 5.583, 13.57], [5.08, 0.026, 13.906], [3.112, 4.503, 15.864]]}, "run_times": ["melt and quench of 2 cells with the learned potential PET-MAD, 64 runs (162 atoms): 1,989 to 7,762 s each on 4 vCPUs (AMD EPYC, Intel Xeon).", "r²SCAN relaxation, 128 runs (162 atoms): 109 to 644 s each on 16 vCPUs (AMD EPYC, Intel Xeon).", "HSE06 single point, 4 runs (162 atoms): 524 to 730 s each on 16 vCPUs (AMD EPYC)."]}